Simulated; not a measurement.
{"formula": "V3Br8", "space_group": "R-3m", "property": "magnetic ordering temperature, exchange couplings and magnons", "method": {"name": "r²SCAN linear response, with a classical Monte Carlo", "program": "The DFT code and UppASD 6.0.2"}, "notes": ["These values belong to the calculated collinear order, which may well not be the real one, and another order would have others.", "The spins are turned slightly, with all the electrons free to relax, and the energy is mapped on E = −Σ J e·e over pairs of unit vectors, so a positive J favours parallel spins.", "The response leaves out the U with which the crystal was relaxed.", "The Curie–Weiss temperature is much rougher than an ordering temperature, and can have the wrong sign where couplings compete.", "A coupling's neighbours are the number of such pairs that an atom of its first site has, on average.", "The remaining notes are on the crystal's structure and ground state.", "r²SCAN+U+rVV10 can choose the wrong magnetic order, or give one to a crystal that really has none."], "caution": "Some of these results are doubtful; see the notes after them.", "structure": {"cell": {"a": 7.458, "c": 36.568}, "sites": [["V", "18h", 0.1666, 0.8334, 0.4164], ["Br", "6c", 0, 0, 0.2086], ["Br", "6c", 0, 0, 0.3751], ["Br", "18h", 0.1611, 0.8389, 0.5449], ["Br", "18h", 0.1616, 0.8384, 0.7111]], "relaxed_in": "r²SCAN+U+rVV10 (U = 1 eV on V)", "starting_structure": "a guess, made by putting other elements into another crystal's structure, and relaxing or resizing it with learned potentials"}, "values": {"curie_temperature_K": 76, "mean_field_temperature_K": 111, "curie_weiss_temperature_K": 111, "model_keeps_the_order": true, "magnon_bandwidth_meV": 38, "spin_wave_stiffness_meV_Å2": 81, "exchange_stiffness_pJ_per_m": 0.78, "mean_spins_with_what_they_induce_μB": {"V": 2.33}, "chief_couplings": [{"pair": "V–V", "distance_Å": 3.73, "neighbours": 4, "J_meV": 5.26}, {"pair": "V–V", "distance_Å": 6.08, "neighbours": 1, "J_meV": 0.35}, {"pair": "V–V", "distance_Å": 6.46, "neighbours": 4, "J_meV": 1.58}, {"pair": "V–V", "distance_Å": 7.13, "neighbours": 4, "J_meV": 0.17}, {"pair": "V–V", "distance_Å": 7.46, "neighbours": 4, "J_meV": -0.45}, {"pair": "V–V", "distance_Å": 7.46, "neighbours": 2, "J_meV": 0.2}, {"pair": "V–V", "distance_Å": 9.87, "neighbours": 8, "J_meV": 0.07}, {"pair": "V–V", "distance_Å": 9.87, "neighbours": 4, "J_meV": 0.02}]}, "ground_state": {"method": "r²SCAN+U+rVV10", "program": "dft", "energy_above_hull_meV_per_atom": 13, "magnetic_order": "ferromagnetic", "kind_of_order_is_decided_in_this_method": false}, "notes_on_the_results": {"notes": ["An oxide or a halide without a gap is often a false metal, whose couplings can be far from the real crystal's.", "In this calculation it is a metal.", "All of one atom's couplings add up to: V +28.8 meV. The model fades them out between 12 and 24 Å, and each sum is of the faded ones, though the chief couplings are given whole.", "In the model this order is stable against every small turn, so no spiral, canting or other order lies lower.", "The magnons are from linear spin-wave theory without anisotropy. Their stiffness is the geometric mean of three principal values that run from 33 to 130 meV Å². The higher magnons would be broadened by the electrons' spin flips.", "The response is on a k-mesh of 196 points, with a smearing of 0.1 eV.", "A metal's distant couplings converge slowly. In our test on 142 metals of up to 16 atoms, by the force theorem, a k-mesh 1.5 times as fine, with the couplings faded out by 36 Å, changed the mean-field temperature by a median 1%. It changed those stiffnesses and magnon speeds that we would give as values by a median 3%, and one in ten by over 14%, and it reversed the order's stability against small turns in 9 of the metals.", "The remaining notes are on the crystal's structure and ground state.", "The magnetic order is undecided, since the lowest states are too close to rank with confidence.", "The ground state's Fermi level lies about 0.2 eV above a gap of about 0.6 eV, with 2 electrons between them for every 22 atoms.", "The crystal comes out as a metal with its U, which suits insulators: a U favours moments, and an order of charges or orbitals that would open a gap can be missed."]}, "run_times": {"this_property": ["r²SCAN single point (22 atoms, 32 k-points, spin-polarised, light settings): 56 s on 4 vCPUs (Intel Xeon).", "r²SCAN single point with exchange couplings (22 atoms, 196 k-points, spin-polarised): 20 min on 8 vCPUs (Intel Xeon).", "UppASD, classical Heisenberg Monte Carlo temperature scan with the model's ground state and spin waves (6 spins and 1,791 couplings per cell, supercells of some thousands of spins): 3.9 min on 2 vCPUs (AMD EPYC).", "Together these used 2.8 vCPU-hours."]}}